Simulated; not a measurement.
{"formula": "Zr3Au2Al", "space_group": "Fd-3m", "property": "relaxed structure and formation energy", "method": {"name": "r²SCAN", "program": "our DFT code", "known_error": "On alloys and other crystals with few anions or none in our tests, it missed measured formation enthalpies by 0.05 eV per atom and volumes by 1.5% on average. Its competing phases and elements may have used one too. Put on one zero, their energies agreed within 0.13 meV per atom in nine of ten, but about one magnetic run in fifty ended in another state."}, "notes": ["A learned potential took the relaxation's first steps, and DFT finished it. No distortion of lower symmetry was looked for, except any that an order of spins or orbitals brings, so the crystal may be unstable against one.", "The values with spin–orbit coupling rest on a further run, with no atom moved. All the others leave it out. In our tests on six compounds, our DFT code and VASP differed by 0.01 eV per atom on average in the coupling's effect on the formation energy.", "The hull is built from a list of measured and predicted phases of these elements, in the same method. Most of those were relaxed by a learned potential and then loosely by DFT, which in a few left the potential's cell as it was.", "In our tests the cohesive energies of 22 transition metals missed by 0.4 eV per atom on average, and a compound carries its elements' errors in proportion.", "The states at the Fermi level are averaged over about 0.1 eV.", "The formation energy is relative to ω-Zr (lower in r²SCAN than its usual form), fcc Au and fcc Al.", "Our list of phases has no other structure of this formula, so none was compared."], "values": {"formation_energy_eV_per_atom": -0.521, "energy_above_hull_meV_per_atom": 70, "cohesive_energy_eV_per_atom": 5.11, "band_gap_eV": 0.0, "states_at_fermi_level_per_eV_per_atom": 0.69, "unenhanced_sommerfeld_coefficient_mJ_per_K2_per_mol_of_atoms": 1.64, "density_g_per_cm3": 9.77, "volume_Å3_per_atom": 19.68, "magnetic_order": "none", "formation_energy_with_spin_orbit_eV_per_atom": -0.555, "band_gap_with_spin_orbit_eV": 0.0, "states_at_fermi_level_with_spin_orbit_per_eV_per_atom": 0.74, "dimensions_of_bonding": 3, "is_polar": false, "nearest_neighbours_Å": {"Au–Al": 2.71, "Zr–Au": 2.87}, "neighbours": {"Zr": "4 Au (2 at 2.87 and 2 at 3.06 Å), 2 Al at 3.09 Å and 8 Zr (4 at 3.22 and 4 at 3.46 Å)", "Au": "3 Al at 2.71 Å, 6 Zr (3 at 2.87 and 3 at 3.06 Å) and 3 Au at 3.06 Å [icosahedron]", "Al": "6 Au at 2.71 Å and 6 Zr at 3.09 Å [icosahedron]"}, "lowest_mixture_of_other_formulas": [{"formula": "ZrAu", "space_group": "P4/nmm", "share_of_atoms": 0.524, "formation_energy_eV_per_atom": -0.599, "structure_is_by_analogy": true}, {"formula": "Zr4AuAl2", "space_group": "Cmmm", "share_of_atoms": 0.333, "formation_energy_eV_per_atom": -0.539, "structure_is_from": "our own calculations"}, {"formula": "Zr2AuAl3", "space_group": "R-3m", "share_of_atoms": 0.143, "formation_energy_eV_per_atom": -0.683, "structure_is_by_analogy": true}], "energy_above_that_mixture_meV_per_atom": 70}, "structure": {"origin_choice": 2, "cell": {"a": 12.363}, "sites": [["Zr", "48f", 0.4271, 0.125, 0.125], ["Au", "32e", 0.2126, 0.2126, 0.2126], ["Al", "16c", 0, 0, 0]], "relaxed_in": "r²SCAN", "before_relaxation": {"source": "a calculated one from the Materials Project", "space_group": "Fd-3m", "origin_choice": 2, "cell": {"a": 12.444}, "sites": [["Zr", "48f", 0.428, 0.125, 0.125], ["Au", "32e", 0.2121, 0.2121, 0.2121], ["Al", "16c", 0, 0, 0]]}}, "notes_on_the_results": {"notes": ["The relaxed crystal is itself among the listed phases, one from the Materials Project, and the Materials Project or the COD lists a sample in its space group.", "No lower state came from starting with parallel or opposed spins."]}, "run_times": {"relaxation_and_ground_state": ["Our DFT code, r²SCAN single point, 11 runs (24 atoms): from 11 s (4×4×4 k-mesh, light settings) to 3.5 min (4×4×4 k-mesh, spin-polarised, light settings) on 4 vCPUs, summing to 9.0 min.", "Our DFT code, r²SCAN single point (48 atoms, 32 k-points, spin-polarised, light settings): 4 s on one H100 GPU.", "Our DFT code, r²SCAN relaxation (24 atoms, 5×5×5 k-mesh, 4 steps): 19 s on 4 vCPUs (AMD EPYC 9R45).", "Our DFT code, r²SCAN single point with band energies (24 atoms, 5×5×5 k-mesh, bands at 32 k-points): 38 s on 4 vCPUs (Intel Xeon 6975P-C).", "Our DFT code, r²SCAN single point with density of states (24 atoms, 4×4×4 k-mesh, 8×8×8 k-mesh for the density of states): 34 s on 4 vCPUs (Intel Xeon 6975P-C).", "Our DFT code, r²SCAN+SOC single point with density of states (24 atoms, 4×4×4 k-mesh, 8×8×8 k-mesh for the density of states): 2.6 min on 16 vCPUs (AMD EPYC 9R45).", "Together these used 84 vCPU-minutes and 4 s of an H100."]}}